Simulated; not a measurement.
{"formula": "La2Pd3PtIn2", "space_group": "P3m1", "property": "optical response and colour of a metal", "method": {"name": "r²SCAN", "program": "dft", "known_error": "In our tests on 21 metals, its reflectance near 633 nm missed the measured one by 4 percentage points in the median, but by 19 to 28 in copper, TiN and AuAl₂, and in an earlier test by 38 in VN."}, "notes": ["The spectrum is that of independent particles, without local fields or spin–orbit coupling. The free electrons' damping isn't calculated, but taken as 0.1 eV. The transitions between bands are smeared by 0.1 eV, and their lifetimes, which would smooth peaks and dips, are left out.", "A reflectance is a flat surface's at normal incidence, and the colour is that of its mirror reflection in daylight. They and ε are means over polarisations. The film is free-standing and has that mean ε, and the sunlight is AM1.5G. The sphere is far smaller than the wavelength, and a value for a range is a mean over photon energy. The dip is the lowest clear local minimum from 390 to 750 nm, and its place is only rough.", "r²SCAN misplaces the f levels of La, so the transitions from or to them are unreliable.", "The lowest plasmon is taken as the first energy at which ε₁ rises through zero with an ε₂ under 2, or under 5 if that zero is sharp. The strongest peak of energy loss can lie far higher. Over 8 eV ε₁ often grazes zero, so the plasmon can be many eV wide, and another zero could have counted. Its energy hasn't been tested against measurement."], "values": {"unscreened_plasma_energy_of_free_electrons_eV": 4.45, "least_unscreened_plasma_energy_over_polarisations_eV": 3.02, "polarisation_of_plasmon_and_onset": "across c", "lowest_plasmon_eV": 11.55, "interband_onset_eV": null, "reflectance_percent": {"450 nm": 40, "550 nm": 34, "633 nm": 54, "650 nm": 57}, "permittivity_at_633_nm": {"ε1": -4.4, "ε2": 8.1}, "dip_in_reflectance": {"wavelength_nm": 540, "reflectance_percent": 34}, "interband_ε2": {"0.5 eV": 89, "0.75 eV": 43, "1 eV": 24, "1.25 eV": 16, "1.5 eV": 13, "2 eV": 7.5, "3 eV": 10, "5 eV": 8.0}, "plasmonic_quality_−ε1/ε2_at_633_nm": 0.54, "colour_CIELAB": {"L*": 69, "a*": 13, "b*": -1, "C*": 13}, "sunlight_absorbed_by_an_opaque_piece_percent": 39, "daylight_through_a_10_nm_film_percent": 48, "width_of_hyperbolic_range_eV": 0.0, "absorption_of_a_small_sphere_in_water_um2_per_um3": {"400 to 700 nm": 24, "700 to 1350 nm": 5.7}, "mean_interband_ε2_from_800_to_2500_nm": 31}, "structure": {"cell": {"a": 4.653, "c": 9.42}, "sites": [["La", "1a", 0, 0, 0], ["La", "1b", "1/3", "2/3", 0.4929], ["Pd", "1a", 0, 0, 0.3301], ["Pd", "1a", 0, 0, 0.6689], ["Pd", "1b", "1/3", "2/3", 0.8168], ["Pt", "1b", "1/3", "2/3", 0.1668], ["In", "1c", "2/3", "1/3", 0.2441], ["In", "1c", "2/3", "1/3", 0.7445]], "relaxed_in": "r²SCAN", "starting_structure": "a calculated one from the Open Quantum Materials Database"}, "ground_state": {"method": "r²SCAN", "program": "dft", "energy_above_hull_meV_per_atom": 18, "magnetic_order": "none"}, "notes_on_the_results": {"notes": ["The free electrons' plasma energy is 4.45 eV (5.0 across c and 3.0 along c). The plasmon is given for light polarised across c, where the crystal conducts best. That polarisation's ε₁ first rises through zero at 2.15 eV, but with an ε₂ of 5.9 that is too damped to count as a plasmon. The lowest zero that is sharp, or has little loss, is the plasmon at 11.55 eV.", "Up to 8 eV, the mean ε₂ of the transitions between bands has a local peak of 11 at 3.3 eV. For light polarised across c, the ε₂ of the transitions between bands is already over 1 at 0.3 eV, the lowest energy that is looked at, so no onset is given. A clear window, in which it stays under 1 just above the plasmon, is looked for only where the plasmon lies under 5 eV.", "At 633 nm, depending on the polarisation, it reflects 51% across c and 58% along c, a contrast of 6 points by the unrounded values.", "Between 0.5 and 5 eV, a small sphere of it in water absorbs with its most prominent peak at 2.03 eV, where its cross-section for each volume is 31 μm² per μm³ and ε is −2.3 + 5.7i for the polarisation that absorbs most. By 5 eV that cross-section has risen further, to 58. The sphere's plasmon needs ε₁ near −3.5 and a small ε₂.", "From 5.94 eV to 7.04 eV, ε₁ is negative for one polarisation and positive for another, and that is the widest of several such stretches. But to count as hyperbolic it has to be larger in size than ε₂ in both, and no such range is 0.05 eV wide. Within that stretch it comes nearest at 6.80 eV, where ε is −1.6 + 3.7i across c and 0.99 + 5.7i along c."]}, "run_times": {"this_property": ["r²SCAN single point with independent-particle optics (8 atoms, 450 k-points, 156 bands, k·p interpolation between the k-points): 3.6 min on 4 vCPUs (AMD EPYC)."]}}